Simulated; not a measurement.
{"formula": "CeTc4P2", "space_group": "Cmmm", "property": "electric field gradients and quadrupole couplings", "method": {"name": "r²SCAN", "program": "dft", "known_error": "In our tests on 74 crystals, none a known magnet or with a U, 83 quadrupole couplings lay typically 10% from the measured ones, but small ones can be far off, and in four salts with nearly degenerate d orbitals Fe's Mössbauer splittings were mostly 1.6 to 3 times too large."}, "notes": ["The gradients are for atoms at rest. Vzz is the tensor's principal value of largest size. A coupling is the size of eQVzz/h, for the isotope's tabulated quadrupole moment Q (Stone, IAEA, INDC(NDS)-0833, 2021). A site's number counts its element's sites in the structure's order.", "Spin–orbit coupling is left out, which can move the gradients at and beside Ce. In our tests it moved some heavy elements' by next to nothing, and Bi's in Bi₂Se₃ by over half.", "The gradients are those of the magnetic state, whose order, uneven filling of the orbitals or slight distortion can give a site a gradient or an asymmetry that the structure's symmetry forbids. Where it makes a site's atoms differ, the largest is given. An NQR line leaves out the hyperfine field of that order, which would split it.", "The remaining notes are on the crystal's structure and ground state.", "r²SCAN leaves the 4f electron of trivalent Ce at the Fermi level, which can make an insulator a metal. A partly filled 4f shell has several states in r²SCAN, and a calculation can end in one that is up to 0.1 eV per atom above the lowest.", "r²SCAN can give a metal moments that are too large, or that the real one lacks, and can choose the wrong order."], "caution": "Some of these results are doubtful; see the notes after them.", "values": {"sites": {"Ce": {"Vzz_1e21_V_per_m2": null}, "Tc1": {"Vzz_1e21_V_per_m2": 1.01, "asymmetry": 0.09, "Vzz_axis": "along b", "isotope": "99Tc", "quadrupole_coupling_size_MHz": 3.15, "highest_NQR_line_MHz": 0.524}, "Tc2": {"Vzz_1e21_V_per_m2": -4.9, "asymmetry": 0.04, "Vzz_axis": "along a", "isotope": "99Tc", "quadrupole_coupling_size_MHz": 15.3, "highest_NQR_line_MHz": 2.55}, "P": {"Vzz_1e21_V_per_m2": 6.32, "asymmetry": 0.17}}}, "structure": {"cell": {"a": 4.073, "b": 13.576, "c": 4.02}, "sites": [["Ce", "2a", 0, 0, 0], ["Tc", "4i", 0, 0.3067, 0], ["Tc", "4j", 0, 0.1845, 0.5], ["P", "4j", 0, 0.41, 0.5]], "relaxed_in": "r²SCAN", "starting_structure": "a calculated one from the Alexandria database"}, "ground_state": {"method": "r²SCAN", "program": "dft", "energy_above_hull_meV_per_atom": 0, "magnetic_order": "antiferromagnetic"}, "notes_on_the_results": {"notes": ["In 10²¹ V/m², Vzz comes out as −7.66 (asymmetry 0.70) at Ce. That isn't given as a value, since the f shell may be partly filled, and this calculation can't be relied on for which of its orbitals are filled.", "By Löwdin's projections, Tc1's d orbitals hold 6.11 electrons, and dxy + dx²−y² − (dxz + dyz)/2 − dz² is −0.06, with z along the axis of Vzz; Tc2's d orbitals hold 6.23 electrons, and dxy + dx²−y² − (dxz + dyz)/2 − dz² is +0.04, with z along the axis of Vzz. These counts move charge from anions to cations, so they compare only between sites with like neighbours, and to about 0.03 electron. A positive imbalance makes Vzz more positive, but uneven p orbitals, which aren't counted, often outweigh it.", "At P, a coarser mesh of k-points may change the gradient by up to a quarter, or by 0.04 × 10²¹ V/m² where it is small."]}, "run_times": {"this_property": ["r²SCAN single point with electric field gradients, 2 runs (14 atoms, spin-polarised): 3.9 min (400 k-points) and 10 min (847 k-points) on 16 vCPUs (Intel Xeon).", "r²SCAN single point (14 atoms, 384 k-points, spin-polarised): 4.0 min on 16 vCPUs (Intel Xeon).", "Together these used 4.9 vCPU-hours."]}}